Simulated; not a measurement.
{"formula": "La2SnO2S3", "space_group": "Pnma", "property": "relaxed structure and formation energy", "method": {"name": "r²SCAN", "program": "dft", "known_error": "On compounds other than oxides and halides in our tests, it missed measured formation enthalpies by 0.06 eV per atom and volumes by 1.6% on average. Its competing phases and elements may have used one too. Put on one zero, their energies agreed within 0.13 meV per atom in nine of ten, but about one magnetic run in fifty ended in another state."}, "notes": ["A learned potential took the relaxation's first steps, and DFT finished it. No distortion of lower symmetry was looked for, except any that an order of spins or orbitals brings, so the crystal may be unstable against one.", "The values with spin–orbit coupling rest on a further run, with no atom moved. All the others leave it out.", "The hull is built from a list of measured and predicted phases of these elements, in the same method. Most of those were relaxed by a learned potential and then loosely by DFT, which in a few left the potential's cell as it was.", "A label such as S1 counts that element's sites, in the structure's order.", "Our list of phases has no other structure of this formula, so none was compared.", "The gap in r²SCAN is typically 20 to 30% too narrow, by our tests."], "structure": {"cell": {"a": 5.895, "b": 19.171, "c": 5.882}, "sites": [["La", "8d", 0.2479, 0.063, 0.0019], ["Sn", "4c", 0.3462, 0.25, 0.4294], ["O", "8d", 0.0007, 0.0004, 0.7487], ["S", "4c", 0.2573, 0.25, 0.0186], ["S", "8d", 0.2437, 0.1339, 0.5128]], "relaxed_in": "r²SCAN", "before_relaxation": {"source": "a calculated one from the Materials Project", "space_group": "Pnma", "cell": {"a": 5.888, "b": 19.159, "c": 5.875}, "sites": [["La", "8d", 0.248, 0.063, 0.0018], ["Sn", "4c", 0.3478, 0.25, 0.4297], ["O", "8d", 0.0006, 0.0004, 0.7488], ["S", "4c", 0.2592, 0.25, 0.0181], ["S", "8d", 0.2441, 0.1339, 0.5124]]}}, "values": {"formation_energy_eV_per_atom": -2.373, "energy_above_hull_meV_per_atom": 0, "cohesive_energy_eV_per_atom": 5.58, "band_gap_eV": 2.14, "gap_is_direct": true, "least_direct_gap_eV": 2.14, "density_g_per_cm3": 5.24, "volume_Å3_per_atom": 20.77, "magnetic_order": "none", "formation_energy_with_spin_orbit_eV_per_atom": -2.371, "band_gap_with_spin_orbit_eV": 2.1, "least_direct_gap_with_spin_orbit_eV": 2.1, "dimensions_of_bonding": 3, "is_polar": false, "nearest_neighbours_Å": {"Sn–S": 2.36, "La–O": 2.4}, "neighbours": {"La": "4 O (3 at 2.40 and 1 at 2.42 Å) and 4 S at 3.18 to 3.30 Å [1 more S at 3.59 Å]", "Sn": "4 S (2 at 2.36, 1 at 2.44 and 1 at 2.47 Å) [SnS₄, with angles of 99, 103, 109 and 141°]", "O": "4 La (3 at 2.40 and 1 at 2.42 Å)", "S1": "2 Sn at 2.44 and 2.47 Å (95° apart)", "S2": "1 Sn at 2.36 Å and 4 La at 3.18 to 3.30 Å"}, "shortest_distances_of_other_pairs_Å": {"Sn–Sn": 3.63, "La–La": 3.79}, "lowest_mixture_of_other_formulas": [{"formula": "La2O2S", "space_group": "P-3m1", "share_of_atoms": 0.625, "formation_energy_eV_per_atom": -3.46, "structure_is_from": "the Materials Project"}, {"formula": "SnS2", "space_group": "P-3m1", "share_of_atoms": 0.375, "formation_energy_eV_per_atom": -0.492, "structure_is_from": "the Materials Project"}], "energy_above_that_mixture_meV_per_atom": -26}, "measured": ["Measured on (LaO)4Sn2S6 (orthorhombic): density 5.37 g/cm³ (single crystal, calculated from lattice parameters)."], "notes_on_the_results": {"notes": ["Through its 4 O and 4 S, La shares faces with 4 La, edges with 4 La, and corners with 4 La and 4 Sn. Through its 4 S, Sn shares corners with 8 La and 2 Sn (Sn–S–Sn 95°).", "The formation energy is relative to double hcp La, grey Sn, O₂ molecules and orthorhombic S₈.", "The relaxed crystal is itself among the listed phases, one from the Materials Project, and the Materials Project or the COD lists a sample in its space group.", "No moments survive from a start with parallel spins.", "The band gap is direct, at Γ."]}, "run_times": {"relaxation_and_ground_state": ["The learned potential PET-MAD, first guess at the structure, which DFT may not use (32 atoms): 11 s on 4 vCPUs (AMD EPYC).", "r²SCAN single point, 2 runs (32 atoms): 18 s (12 k-points) and 48 s (16 k-points, spin-polarised) on 4 vCPUs (AMD EPYC).", "r²SCAN single point (32 atoms, 80 k-points): 17 s on 16 vCPUs (AMD EPYC).", "r²SCAN relaxation (32 atoms, 16 k-points, 5 steps): 15 s on 16 vCPUs (AMD EPYC).", "r²SCAN single point with band energies (32 atoms, 16 k-points, bands at 48 k-points): 28 s on 16 vCPUs (AMD EPYC).", "r²SCAN single point with band energies (32 atoms, 16 k-points, bands at 4 k-points): 23 s on 4 vCPUs (AMD EPYC).", "r²SCAN+SOC single point with band energies (32 atoms, 12 k-points, bands at 11 k-points): 33 s on 16 vCPUs (AMD EPYC).", "Together these used 31 vCPU-minutes."]}}